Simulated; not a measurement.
{"formula": "Hf3Al2N", "space_group": "P4_132", "property": "Bader charges", "method": {"name": "r²SCAN, with Bader's analysis of the density", "program": "our DFT code", "known_error": "In our tests on over 100 crystals, our DFT code's and VASP's mean charges of an element differed by 0.01 e in the median, and by about 0.3 e at most, in perchlorates, where our DFT code's match a calculation with all the electrons."}, "notes": ["A Bader charge is not an oxidation state: in a salt it's usually smaller, and in an alloy it also counts how the atoms share the space.", "Our own script averages the atoms' charges, and gives any maximum of the density on a bond between two like atoms of a non-metal or metalloid to those atoms.", "Electrons between the atoms, as in an electride, count as an atom's unless the density has a maximum there.", "The values leave out spin–orbit coupling."], "caution": "The crystal's structure or ground state is in some doubt; see the notes after the results.", "values": {"mean_charges_e": {"Hf": 1.09, "Al": -0.67, "N": -1.92}, "mean_basin_volumes_Å3": {"Hf": 15.7, "Al": 18.9, "N": 12.0}}, "structure": {"cell": {"a": 7.289}, "sites": [["Hf", "12d", 0.125, 0.2068, 0.4568], ["Al", "8c", 0.0721, 0.0721, 0.0721], ["N", "4a", 0.375, 0.375, 0.375]], "relaxed_in": "r²SCAN", "starting_structure": "a calculated one from the Alexandria database"}, "ground_state": {"method": "r²SCAN", "program": "our DFT code", "energy_above_hull_meV_per_atom": 59, "magnetic_order": "ferromagnetic", "kind_of_order_is_decided_in_this_method": false}, "notes_on_the_results": {"notes": ["The remaining notes are on the crystal's structure and ground state.", "The magnetic order is undecided, since the lowest states are too close to rank with confidence. DFT often gives a metal weak moments that the real one lacks, so this one's may not be real."]}, "run_times": {"this_property": ["Our DFT code, r²SCAN single point with Bader charges (24 atoms, 256 k-points, spin-polarised): 78 s on 16 vCPUs (AMD EPYC)."]}}